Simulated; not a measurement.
{"formula": "LiAg2MnCl6", "space_group": "P1", "property": "relaxed structure and formation energy", "method": {"name": "r²SCAN+U (U = 1.7 eV on Mn)", "program": "dft", "known_error": "On oxides and halides with a U in our tests, it missed measured formation enthalpies by 0.03 eV per atom and volumes by 1% on average. Its competing phases and elements may have used any of our builds. Put on one zero, their energies agreed within 0.13 meV per atom in nine of ten, but about one magnetic run in fifty ended in another state."}, "notes": ["A learned potential took the relaxation's first steps, and DFT finished it. No distortion of lower symmetry was looked for, except any that an order of spins or orbitals brings, so the crystal may be unstable against one.", "The hull is built from a list of measured and predicted phases of these elements, in the same method. Most of those were relaxed by a learned potential and then loosely by DFT, which in a few left the potential's cell as it was.", "The energies of the metals with a U, and of O₂, F₂ and Cl₂, each have a shift that is fitted to measured formation enthalpies.", "A label such as Ag1 counts that element's sites, in the structure's order.", "The formation energy is relative to bcc Li, fcc Ag, Mn's fitted energy and Cl₂'s fitted energy.", "Our list of phases has no other structure of this formula, so none was compared.", "r²SCAN+U can choose the wrong magnetic order, or give one to a crystal that really has none."], "caution": "Some of these results are doubtful; see the notes after them.", "structure": {"cell": {"a": 6.52, "b": 6.53, "c": 6.607, "alpha": 68.64, "beta": 63.42, "gamma": 75.32}, "sites": [["Li", "1a", 0, 0, 0], ["Ag", "1a", 0.3252, 0.3533, 0.1768], ["Ag", "1a", 0.971, 0.6624, 0.7242], ["Mn", "1a", 0.6466, 0.3431, 0.5407], ["Cl", "1a", 0.3455, 0.129, 0.929], ["Cl", "1a", 0.342, 0.5889, 0.3918], ["Cl", "1a", 0.5983, 0.6161, 0.7336], ["Cl", "1a", 0.6588, 0.1296, 0.2846], ["Cl", "1a", 0.9773, 0.104, 0.6233], ["Cl", "1a", 0.965, 0.5949, 0.138]], "relaxed_in": "r²SCAN+U (U = 1.7 eV on Mn)", "before_relaxation": {"source": "a calculated one from the Alexandria database", "space_group": "P1", "cell": {"a": 6.529, "b": 6.617, "c": 6.772, "alpha": 67.32, "beta": 64.08, "gamma": 73.93}, "sites": [["Li", "1a", 0, 0, 0], ["Ag", "1a", 0.3176, 0.3152, 0.1753], ["Ag", "1a", 0.9883, 0.6394, 0.7367], ["Mn", "1a", 0.6418, 0.3315, 0.5402], ["Cl", "1a", 0.3593, 0.1004, 0.902], ["Cl", "1a", 0.3653, 0.5762, 0.4125], ["Cl", "1a", 0.6313, 0.5603, 0.7271], ["Cl", "1a", 0.6744, 0.132, 0.3071], ["Cl", "1a", 0.9608, 0.1068, 0.6128], ["Cl", "1a", 0.9644, 0.6151, 0.1298]]}}, "values": {"formation_energy_eV_per_atom": -1.157, "energy_above_hull_meV_per_atom": 42, "band_gap_eV": 0.28, "gap_is_direct": true, "least_direct_gap_eV": 0.28, "density_g_per_cm3": 3.5, "volume_Å3_per_atom": 23.29, "magnetic_order": "ferrimagnetic", "kind_of_order_is_decided_in_this_method": true, "net_moment_μB_per_formula_unit": 4.0, "dimensions_of_bonding": 3, "is_polar": true, "nearest_neighbours_Å": {"Li–Cl": 2.38, "Mn–Cl": 2.43, "Ag–Cl": 2.49}, "neighbours": {"Li": "4 Cl (1 at 2.38, 2 at 2.39 and 1 at 2.50 Å) [LiCl₄ tetrahedron, angles 101 to 120°]", "Ag1": "6 Cl at 2.49 to 2.98 Å [AgCl₆ octahedron, uneven bonds, angles 82 to 96°]", "Ag2": "4 Cl at 2.49 to 2.72 Å [AgCl₄, with angles of 91 to 120°]", "Mn": "6 Cl at 2.43 to 2.77 Å [MnCl₆ octahedron, uneven bonds, angles 81 to 98°]", "Cl1 and Cl4": "1 Li at 2.38 to 2.39 Å, 1 Ag at 2.51 to 2.53 Å and 1 Mn at 2.52 to 2.58 Å", "Cl2": "2 Ag at 2.49 and 2.52 Å and 1 Mn at 2.54 Å", "Cl3": "1 Mn at 2.43 Å and 2 Ag at 2.49 and 2.81 Å", "Cl5": "1 Li at 2.39 Å, 1 Mn at 2.47 Å and 2 Ag at 2.72 and 2.98 Å", "Cl6": "1 Li at 2.50 Å, 2 Ag at 2.54 and 2.59 Å and 1 Mn at 2.77 Å"}, "shortest_distances_of_other_pairs_Å": {"Li–Ag": 3.42, "Ag–Mn": 3.78}, "lowest_mixture_of_other_formulas": [{"formula": "Li2MnCl4", "space_group": "Imma", "share_of_atoms": 0.35, "formation_energy_eV_per_atom": -1.883, "structure_is_from": "the Materials Project"}, {"formula": "Ag3Cl5", "space_group": "C2/m", "share_of_atoms": 0.267, "formation_energy_eV_per_atom": -0.569, "structure_is_by_analogy": true}, {"formula": "Ag3Cl4", "space_group": "P-1", "share_of_atoms": 0.233, "formation_energy_eV_per_atom": -0.613, "structure_is_by_analogy": true}, {"formula": "MnCl2", "space_group": "R-3m", "share_of_atoms": 0.15, "formation_energy_eV_per_atom": -1.637, "structure_is_from": "the Materials Project"}], "energy_above_that_mixture_meV_per_atom": 42}, "notes_on_the_results": {"notes": ["Through its 4 Cl, Li shares an edge with 1 Ag, and corners with 4 Ag and 4 Mn. Through its 6 Cl, Ag1 shares edges with 3 Mn, and corners with 4 Li and 4 Ag (Ag–Cl–Ag 111 to 121°). Through its 4 Cl, Ag2 shares an edge with 1 Li, and corners with 4 Ag (Ag–Cl–Ag 111 to 121°) and 4 Mn. Through its 6 Cl, Mn shares edges with 3 Ag, and corners with 4 Li and 4 Ag.", "Occupations of the d shells' natural orbitals, out of 1 for each spin, with U = 1.7 eV on Mn: Mn, majority 1.00 × 3, 0.99, 0.97 and minority 0.11, 0.08, 0.03, 0.02 × 2.", "The electrons with a U may settle in several states, and this is the lowest that a search found in this cell.", "The band gap is direct, at the zone-boundary point k = (0.5, 0, 0). Both edges of the gap belong to the majority spin. The conduction bands are as low at a point near k = (0.27, 0.38, 0.4), to within 0.01 eV. Here k is in the reciprocal axes of the conventional cell.", "The crystal has moments on Ag, which has no U, and in our tests on such compounds so narrow a gap in r²SCAN+U was typically a seventh of HSE06's."]}, "run_times": {"relaxation_and_ground_state": ["The learned potential PET-OMat, first guess at the structure, which DFT may not use (10 atoms): 8 s on 4 vCPUs (Intel Xeon).", "r²SCAN+U single point, 4 runs (10 atoms, spin-polarised): from 19 s (3×3×3 k-mesh, light settings) to 41 s (48 k-points) on 4 vCPUs (Intel Xeon), summing to 2.0 min.", "r²SCAN+U single point, 20 runs (spin-polarised): from 7 s (10 atoms, 100 k-points, light settings) to 5.8 min (40 atoms, 60 k-points) on 16 vCPUs, summing to 18 min.", "r²SCAN+U search for the lowest filling of the orbitals, 2 runs (10 atoms, spin-polarised, light settings): 22 s (12 k-points) and 22 s (18 k-points) on 4 vCPUs (Intel Xeon).", "r²SCAN+U relaxation (10 atoms, 100 k-points, spin-polarised, 10 steps): 64 s on 16 vCPUs (Intel Xeon).", "r²SCAN+U single point (10 atoms, 100 k-points, spin-polarised, light settings): 34 s on 16 vCPUs (Intel Xeon).", "r²SCAN+U single point with band energies, 3 runs (10 atoms, 240 k-points, spin-polarised): from 24 s (bands at 262 k-points) to 66 s (bands at 76 k-points) on 16 vCPUs, summing to 2.1 min.", "Together these used 6.1 vCPU-hours."]}}